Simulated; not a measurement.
{"formula": "Sr3AlSn2", "space_group": "Pnma", "property": "Bader charges", "method": {"name": "r²SCAN, with Bader's analysis of the density", "program": "our DFT code", "known_error": "In our tests on over 100 crystals, our DFT code's and VASP's mean charges of an element differed by 0.01 e in the median, and by about 0.3 e at most, in perchlorates, where our DFT code's match a calculation with all the electrons."}, "notes": ["Sites are numbered by element in the order of the structure's list, and are given only where an element's atoms differ by 0.05 e or more.", "A Bader charge is not an oxidation state: in a salt it's usually smaller, and in an alloy it also counts how the atoms share the space.", "Our own script averages the atoms' charges, and gives any maximum of the density on a bond between two like atoms of a non-metal or metalloid to those atoms.", "Electrons between the atoms, as in an electride, count as an atom's unless the density has a maximum there.", "The values leave out spin–orbit coupling."], "caution": "The crystal's structure or ground state is in some doubt; see the notes after the results.", "values": {"mean_charges_e": {"Sr": 1.32, "Al": 0.09, "Sn": -2.03}, "charges_of_unlike_sites_e": {"Sn1": -2.11, "Sn2": -1.95}, "mean_basin_volumes_Å3": {"Sr": 23.4, "Al": 27.2, "Sn": 54.8}}, "structure": {"cell": {"a": 13.07, "b": 4.701, "c": 13.483}, "sites": [["Sr", "4c", 0.0668, 0.25, 0.1167], ["Sr", "4c", 0.1987, 0.25, 0.8006], ["Sr", "4c", 0.3752, 0.25, 0.0554], ["Al", "4c", 0.1387, 0.25, 0.3589], ["Sn", "4c", 0.3044, 0.25, 0.4855], ["Sn", "4c", 0.4693, 0.25, 0.8167]], "relaxed_in": "r²SCAN", "starting_structure": "a calculated one from the Alexandria database"}, "ground_state": {"method": "r²SCAN", "program": "our DFT code", "energy_above_hull_meV_per_atom": 51, "magnetic_order": "antiferromagnetic"}, "notes_on_the_results": {"notes": ["The remaining notes are on the crystal's structure and ground state.", "Only some starts reach its moments, and DFT often gives such a metal moments that the real one lacks, so this one's may not be real."]}, "run_times": {"this_property": ["Our DFT code, r²SCAN single point with Bader charges (48 atoms, 72 k-points, spin-polarised): 4.4 min on 16 vCPUs (AMD EPYC)."]}}